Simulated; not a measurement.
{"formula": "MgSnP2", "space_group": "I-42d", "property": "point defect", "of": {"defect": "O on P's site"}, "method": {"name": "HSE06 supercell at one k-point, with the atoms held where r²SCAN left them after a search in PBEsol, and corrected for its size", "program": "VASP 6.6.1, with our DFT code for the band gap and the permittivities, and pydefect 0.10.1 for the correction", "known_error": "Twenty donors' levels were 0.13 eV from measured ones on average, but the eight deeper than 0.1 eV were 0.3 off and the worst 1.2."}, "notes": ["Charges from +1 to −1 were calculated, in a supercell of 48 atoms whose images lie 11.0 Å apart. There, at one mean-value k-point, away from Γ, VASP relaxed eleven defect structures with PBEsol, and then, with r²SCAN, the best at each charge that the defect held. A relaxation stops, often at its first step in the second functional, once it is predicted to gain under 4 meV more in the first or 8 meV in the second, and that gain is counted. One that runs out of steps may have up to 50 meV left. The size correction (after Kumagai and Oba) uses a static permittivity of 10.4 to 11.1 by axis.", "VASP then ran HSE06 on three of the defect's structures and on the perfect cell, with the atoms held. Those are the states that were stable in r²SCAN or might become so, and the hybrid hasn't tested any other charge. The valence-band top is the perfect cell's highest level, moved by r²SCAN's step from its k-point to the true top, and the gap of 2.1 eV is HSE06's by our DFT code. These values leave out spin–orbit coupling, which hardly changes the ground state's gap.", "Only the nearest neighbours are listed, so longer bonds may be left out.", "The remaining notes are on the crystal's structure and ground state.", "The gap in r²SCAN is typically 20 to 30% too narrow, by our tests."], "structure": {"cell": {"a": 5.901, "c": 11.496}, "sites": [["Mg", "4a", 0, 0, 0], ["Sn", "4b", 0, 0, 0.5], ["P", "8d", 0.2537, 0.25, 0.125]], "relaxed_in": "r²SCAN", "starting_structure": "a calculated one from the Materials Project"}, "values": {"host_band_gap_eV": 2.09, "stable_charges": [1, 0, -1], "transition_levels": [{"charges": "+1/0", "above_valence_band_eV": 0.73, "below_conduction_band_eV": 1.36}, {"charges": "0/-1", "above_valence_band_eV": 1.23, "below_conduction_band_eV": 0.87}]}, "ground_state": {"method": "r²SCAN", "program": "our DFT code", "energy_above_hull_meV_per_atom": 0, "magnetic_order": "none"}, "notes_on_the_results": {"notes": ["As the Fermi level rises through the gap, the defect's charge goes from +1 to 0, then −1. (+1/0) lies 0.73 eV above the valence-band top and 1.36 eV below the conduction-band bottom. (0/−1) lies 1.23 eV above the valence-band top and 0.87 eV below the conduction-band bottom.", "Counting from the valence-band top, the study from r²SCAN's energies, in the same gap, has (+1/0) at 0.71 eV; (0/−1) at 1.22 eV.", "At a charge of +1, it has 2 Mg at 2.18 Å and 2 Sn at 2.31 to 2.34 Å, where P had 2 Sn at 2.52 Å and 2 Mg at 2.55 Å. At a charge of 0, with one unpaired electron and 49% of the atoms' spin on one Sn, it has 2 Mg at 2.02 Å and 1 Sn at 2.08 Å, where P had 2 Sn at 2.52 Å and 2 Mg at 2.55 Å (of which 1 Sn is now 3.19 Å away), and lies 0.6 Å off the site. At a charge of −1, it has 2 Mg at 2.00 Å and 1 Sn at 2.05 Å, where P had 2 Sn at 2.52 Å and 2 Mg at 2.55 Å (of which 1 Sn is now 3.20 Å away), and lies 0.9 Å off the site."]}, "run_times": {"this_property": ["Our DFT code, r²SCAN single point (8 atoms, 75 k-points): 9 s on 4 vCPUs (Intel Xeon Platinum 8488C).", "Our DFT code, HSE06 single point with band energies (8 atoms, 75 k-points, bands at 3 k-points): 26 s on 16 vCPUs (AMD EPYC).", "Our DFT code, r²SCAN single point with band energies (8 atoms, 5×5×5 k-mesh, bands at 4 k-points): 4 s on 4 vCPUs (AMD EPYC 9R45).", "Our DFT code, r²SCAN DFPT Γ-point phonons, permittivity and Born charges with their ground state (8 atoms, 75 k-points, 7×7×7 k-mesh for the density and further k-points of its own for the field's response): 73 s on 4 vCPUs (Intel Xeon 6975P-C).", "pydefect, finite-size charge corrections, 12 runs: 2 s each on 4 vCPUs (Intel Xeon), summing to 24 s.", "Its runs, timed or not, include those on the perfect crystal, and the semilocal search for the defect's structures."]}}